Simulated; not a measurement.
{"formula": "Ni2PdSi4", "space_group": "R-3m", "property": "electric field gradients and quadrupole couplings", "method": {"name": "r²SCAN", "program": "our DFT code", "known_error": "In our tests on 74 crystals, 83 quadrupole couplings of various elements lay typically 10% from the measured ones, and within 25% four times in five, though small ones can be far off."}, "notes": ["The gradients are for atoms at rest. Vzz is the tensor's principal value of largest size. A coupling is the size of eQVzz/h, for the isotope's tabulated quadrupole moment Q (Stone, IAEA, INDC(NDS)-0833, 2021). A site's number counts its element's sites in the structure's order.", "The gradient at Pd is what is left of large parts that cancel. In our repeats of gradients over 0.3 × 10²¹ V/m² that passed our other checks, our DFT code's and VASP's sizes differed by over a quarter at 3 of 36 sites of Pd and 12 of 55 of Pt.", "The gradient at Ni is less sure than the known error says. In our repeats of gradients over 0.3 × 10²¹ V/m² that passed our other checks, our DFT code's and VASP's sizes differed by over a quarter at 17 of 48 sites of Ni and 12 of 44 of Ir, against 4% of all others."], "caution": "Some of these results are doubtful; see the notes after them.", "values": {"sites": {"Ni": {"Vzz_1e21_V_per_m2": 0.3, "asymmetry": 0.0, "Vzz_axis": "along c (along its bonds to Pd and Si)", "isotope": "61Ni", "quadrupole_coupling_size_MHz": 1.16, "highest_NQR_line_MHz": 0.579}, "Pd": {"Vzz_1e21_V_per_m2": -12.0, "asymmetry": 0.0, "isotope": "105Pd", "quadrupole_coupling_size_MHz": 191, "highest_NQR_line_MHz": 57.3}, "Si1": {"Vzz_1e21_V_per_m2": 0.31, "asymmetry": 0.0}, "Si2": {"Vzz_1e21_V_per_m2": 2.8, "asymmetry": 0.0}}}, "structure": {"cell": {"a": 3.672, "c": 24.405}, "sites": [["Ni", "6c", 0, 0, 0.1033], ["Pd", "3a", 0, 0, 0], ["Si", "6c", 0, 0, 0.1974], ["Si", "6c", 0, 0, 0.3953]], "relaxed_in": "r²SCAN", "starting_structure": "a calculated one from the Alexandria database"}, "ground_state": {"method": "r²SCAN", "program": "our DFT code", "energy_above_hull_meV_per_atom": 23, "magnetic_order": "none"}, "notes_on_the_results": {"notes": ["At Ni, a coarser mesh of k-points changes the gradient by 22%.", "By Löwdin's projections, Ni's d orbitals hold 8.86 electrons, and dxy + dx²−y² − (dxz + dyz)/2 − dz² is +0.02, with z along the axis of Vzz. These counts move charge from anions to cations, so they compare only between sites with like neighbours, and to about 0.03 electron. A positive imbalance makes Vzz more positive, but uneven p orbitals, which aren't counted, often outweigh it.", "At Pd, Si1 and Si2, a coarser mesh of k-points may change the gradient by up to a quarter, or by 0.04 × 10²¹ V/m² where it is small."]}, "run_times": {"this_property": ["Our DFT code, r²SCAN single point with electric field gradients, 2 runs (7 atoms): 9 s (2,700 k-points) and 15 s (5,324 k-points) on 16 vCPUs (AMD EPYC).", "Our DFT code, r²SCAN single point (7 atoms, 968 k-points): 17 s on 4 vCPUs (AMD EPYC).", "Together these used 7.5 vCPU-minutes."]}}